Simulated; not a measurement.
{"formula": "MnAmOTe2", "space_group": "C2/m", "property": "band gap", "method": {"name": "HSE06, without phonons or spin–orbit coupling", "program": "dft", "known_error": "In our tests HSE06 left no gap in two magnets that are measured to have one of about 1 eV or more."}, "notes": ["The calculation keeps the crystal's symmetry, so it could miss a gap that needs orbitals or charges to order, or atoms to pair.", "The remaining notes are on the crystal's structure and ground state.", "Nearly all the compounds of Am from which the hull is built are copies of like elements' compounds, so a missing competing phase is likelier than usual.", "A partly filled 5f shell has several states in r²SCAN, and a calculation can end in one that is up to 0.1 eV per atom above the lowest, with another gap and another ranking of the magnetic orders. In our tests, r²SCAN's volumes for metals with moments on americium ran from 4 to 15% too large. In our tests against measurement, r²SCAN bound trivalent americium too weakly, by about 0.8 eV for each Am atom, and tetravalent by 0.4. So it can make americium divalent where it really isn't.", "The ground state's moments on americium are the spins alone, without the orbital moments that spin–orbit coupling brings. In trivalent americium, the usual kind, the orbital moment cancels the spin, so americium may really have no moment.", "DFT can miss strong correlation in the 5f bands of americium, so the real states at the Fermi level may be quite different.", "r²SCAN can give a metal moments that are too large, or that the real one lacks, and can choose the wrong order."], "caution": "The crystal's structure or ground state is in some doubt; see the notes after the results.", "values": {"band_gap_eV": 0.0}, "structure": {"cell": {"a": 12.027, "b": 4.026, "c": 9.255, "beta": 91.71}, "sites": [["Mn", "2a", 0, 0, 0], ["Mn", "2d", 0, 0.5, 0.5], ["Am", "4i", 0.2235, 0, 0.3381], ["O", "4i", 0.3387, 0, 0.55], ["Te", "4i", 0.056, 0, 0.7101], ["Te", "4i", 0.3528, 0, 0.9512]], "relaxed_in": "r²SCAN", "starting_structure": "a guess, made by putting other elements into another crystal's structure, with its cell estimated from like compounds, by learned potentials and a fit to DFT's volumes"}, "ground_state": {"method": "r²SCAN", "program": "dft", "energy_above_hull_meV_per_atom": 55, "band_gap_eV": 0.0, "band_gap_with_spin_orbit_eV": 0.0, "magnetic_order": "ferromagnetic"}, "notes_on_the_results": {"notes": ["Neither spin has a gap at the Fermi level in HSE06.", "The remaining notes are on the crystal's structure and ground state.", "Spin–orbit coupling takes the ground state's density of states at the Fermi level from 0.71 to 0.93 per eV per atom. So large a change may come from a sharp peak, and is then unreliable."]}, "run_times": {"this_property": ["HSE06 single point with band energies, unfinished (10 atoms, 96 k-points, bands at 10 k-points, spin-polarised): 5.0 h on 16 vCPUs (AMD EPYC).", "HSE06 single point with band energies, unfinished (10 atoms, 96 k-points, bands at 10 k-points, spin-polarised): 10 h on 32 vCPUs (Intel Xeon).", "PBEsol+U single point, 3 runs (10 atoms, 12 k-points, spin-polarised): 12 to 14 s each on 4 vCPUs (Intel Xeon), summing to 40 s.", "PBEsol+U search for the lowest filling of the orbitals (10 atoms, 12 k-points, spin-polarised, light settings): 60 s on 4 vCPUs (Intel Xeon).", "HSE06 single point with band energies, 2 runs (10 atoms, 96 k-points, bands at 10 k-points, spin-polarised): 56 to 89 min each on 32 vCPUs (Intel Xeon).", "Together these used 477 vCPU-hours."]}}